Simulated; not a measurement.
{"formula": "MgMnO(PO4)", "space_group": "Cc", "property": "magnetic ground state among collinear orders", "method": {"name": "r²SCAN+U (U = 1.7 eV on Mn)", "program": "dft", "known_error": "On oxides and halides with a U in our tests, it told rightly whether a magnet has a net moment or is an antiferromagnet in 158 of 184, missed measured ordered moments by 0.3 μB on average, and gave an order to 10 of 11 that really have none. Its competing phases and elements may have used one too. Put on one zero, their energies agreed within 0.13 meV per atom in nine of ten, but about one magnetic run in fifty ended in another state."}, "notes": ["The moments are spins alone, and a site's is that within a sphere whose radius is about 0.4 of its atom's shortest bond.", "In our tests on oxides, the gap in r²SCAN with a U missed measured ones by 0.5 eV on average, and was about as often too wide as too narrow."], "caution": "Some of these results are doubtful; see the notes after them.", "values": {"magnetic_order": "antiferromagnetic", "kind_of_order_is_decided_in_this_method": true, "net_moment_μB_per_formula_unit": 0.0, "site_moments_μB": {"Mn": [3.3, -3.3]}, "list_of_orders": [{"order": "the ground state's order (spins opposed in none of the Mn–Mn pairs at 3.40 Å, all at 5.35 Å and all at 5.45 Å)", "energy_meV_per_magnetic_atom": -1.1}, {"order": "parallel spins", "energy_meV_per_magnetic_atom": 0}, {"order": "spins opposed in none of the Mn–Mn pairs at 3.40 Å, half at 5.35 Å and half at 5.45 Å", "energy_meV_per_magnetic_atom": 0.7}, {"order": "spins opposed in half of the Mn–Mn pairs at 3.40 Å, all at 5.35 Å and half at 5.45 Å", "energy_meV_per_magnetic_atom": 6.9}, {"order": "spins opposed in all of the Mn–Mn pairs at 3.40 Å, half at 5.35 Å and half at 5.45 Å", "energy_meV_per_magnetic_atom": 13.4}]}, "structure": {"cell": {"a": 6.769, "b": 8.294, "c": 6.79, "beta": 113.69}, "sites": [["Mg", "4a", 0, 0.1823, 0], ["Mn", "4a", 0.0647, 0.4911, 0.7987], ["P", "4a", 0.0826, 0.1451, 0.5565], ["O", "4a", 0.0214, 0.2373, 0.7187], ["O", "4a", 0.0715, 0.4114, 0.0563], ["O", "4a", 0.1754, 0.2641, 0.4417], ["O", "4a", 0.2388, 0.0045, 0.668], ["O", "4a", 0.3898, 0.4501, 0.8932]], "relaxed_in": "r²SCAN+U (U = 1.7 eV on Mn)", "starting_structure": "a calculated one from the Materials Project"}, "ground_state": {"method": "r²SCAN+U", "program": "dft", "energy_above_hull_meV_per_atom": 46}, "notes_on_the_results": {"notes": ["By their coarse meshes of k-points, the list's energies can be several meV off.", "Spins are parallel out to 3.40 Å, and opposed in all of the Mn–Mn pairs at 5.35 Å and in all at 5.45 Å. The spins form alternating (010) layers, 4.1 Å apart.", "This is the lowest state found from ten collinear starts. The list's distances and energies, per Mn, are from rougher runs with fewer k-points, on the structure relaxed from parallel spins. With the full k-points, and relaxed only where that promised a gain, this state lies 1.1 meV per Mn below parallel spins. Relaxing this order promised next to no gain, so its structure is the one to which the parallel start relaxed. The list leaves out further states, from +7.1 up.", "The electrons with a U may settle in several states, and this is the lowest that a search found in this cell."]}}